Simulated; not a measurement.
{"formula": "Cu3Zn3(AsO4)4", "space_group": "P2_1/c", "property": "band gap", "method": {"name": "HSE06, without phonons or spin–orbit coupling", "program": "dft", "known_error": "In our tests on nine magnetic oxides of copper, HSE06's gap was always wider than the measured one, by 1.4 eV on average."}, "notes": ["Whether the gap is direct is judged in the zone of the magnetic cell, which is twice as large as the crystal's primitive cell and folds its bands.", "Excitations within a partly filled d shell can absorb light far below this gap.", "The remaining notes are on the crystal's structure and ground state.", "r²SCAN can choose the wrong magnetic order, or give one to a crystal that really has none."], "structure": {"cell": {"a": 8.529, "b": 5.085, "c": 15.413, "beta": 111.08}, "sites": [["Cu", "2a", 0, 0, 0], ["Cu", "4e", 0.2918, 0.0053, 0.6222], ["Zn", "2d", 0.5, 0, 0.5], ["Zn", "4e", 0.199, 0.5487, 0.7158], ["As", "4e", 0.085, 0.4947, 0.8979], ["As", "4e", 0.4642, 0.5111, 0.3511], ["O", "4e", 0.0046, 0.7002, 0.3957], ["O", "4e", 0.0712, 0.7134, 0.0912], ["O", "4e", 0.1067, 0.0973, 0.3001], ["O", "4e", 0.2545, 0.0778, 0.4934], ["O", "4e", 0.3119, 0.591, 0.2455], ["O", "4e", 0.3467, 0.1129, 0.1543], ["O", "4e", 0.4057, 0.6802, 0.426], ["O", "4e", 0.4811, 0.1835, 0.3689]], "relaxed_in": "r²SCAN", "starting_structure": "a calculated one from the Materials Project"}, "values": {"band_gap_eV": 3.89, "gap_type": "indirect, but nearly direct", "least_direct_gap_eV": 3.92, "sizes_of_the_largest_moments_within_atomic_spheres_μB": {"Cu": 0.77}}, "ground_state": {"method": "r²SCAN", "program": "dft", "energy_above_hull_meV_per_atom": 27, "band_gap_eV": 1.48, "magnetic_order": "antiferromagnetic"}, "run_times": {"this_property": ["HSE06 single point with band energies (104 atoms, 4 k-points, bands at 1 k-point, spin-polarised): 93 s on 32 vCPUs (AMD EPYC)."]}}